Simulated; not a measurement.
{"formula": "MgO", "space_group": "Fm-3m", "property": "an insulator's gap by self-consistent GW, with excitons in the screening", "method": {"name": "QSGW with the vertex, starting from the crystal as relaxed in r²SCAN", "program": "VASP 6.6.1; our DFT code", "as_run": ["QSGW with the vertex, by VASP on top of our DFT code's G₀W₀, on the structure that r²SCAN relaxed in our DFT code, without spin–orbit coupling or phonons. Starting from HSE06, the levels and orbitals are iterated in both G and the screening, first plainly and then with the attraction between electrons and holes in the screening."], "by_quantity": ["band gap, least direct gap: QSGW with the vertex"], "in_general": "Quasiparticle self-consistent GW, with a vertex that adds the attraction between electrons and holes to its screening, and so removes most of plain QSGW's excess. A like method missed measured gaps by 0.3 eV on average over 101 crystals (Großmann and colleagues, 2025). Spin–orbit coupling and phonons, which both narrow gaps, are left out. Our DFT code calculates the first step and VASP the further cycles. Our own scripts extrapolate the first step in plane waves and k-points, add the cycles' change, corrected for their coarse mesh, and interpolate onto denser bands.", "caveats": ["The vertex's step is from 64 k-points, with 4 filled bands and 25 empty ones. The numerical error is about ±0.19 eV, its largest part from the vertex's bands and cycles."]}, "notes": ["QSGW with the vertex, by VASP on top of our DFT code's G₀W₀, on the structure that r²SCAN relaxed in our DFT code, without spin–orbit coupling or phonons. Starting from HSE06, the levels and orbitals are iterated in both G and the screening, first plainly and then with the attraction between electrons and holes in the screening.", "The attraction between electrons and holes makes the electrons screen more strongly, and that is what narrows the gap."], "values": {"band_gap_by_QSGW_with_the_vertex_in_eV": 8.73, "least_direct_gap_by_QSGW_with_the_vertex_in_eV": 8.73}, "structure": {"cell": {"a": 4.204}, "sites": [["Mg", "4a", 0, 0, 0], ["O", "4b", 0.5, 0.5, 0.5]], "relaxed_in": "r²SCAN", "starting_structure": "a measured one from the Crystallography Open Database"}, "notes_on_the_results": {"notes": ["Band gap by QSGW with the vertex: 8.73 eV, direct, at Γ.", "Between the two edge states HSE06 gives a gap of 6.54 eV, one step of GW from it gives 8.48, QSGW gives 9.64 and QSGW with the vertex gives 8.73."], "on_the_method": {"uncertainty_of_the_calculation": {"band gap": "0.19 eV"}}}, "run_times": {"this_calculation": ["Our DFT code, G₀W₀@HSE06 quasiparticle energies with their ground state, 2 runs (2 atoms, 50 bands, 100 eV screening cutoff): 8 s (5×5×5 k-mesh) and 23 s (7×7×7 k-mesh) on 4 vCPUs (Intel Xeon).", "Our DFT code, G₀W₀@r²SCAN quasiparticle energies with their ground state, 4 runs (2 atoms, 3×3×3 k-mesh): from 3 s (185 bands, 260 eV screening cutoff) to 25 s (628 bands, 600 eV screening cutoff) on 4 vCPUs (Intel Xeon), summing to 40 s.", "Our DFT code, r²SCAN single point with band energies, 2 runs (2 atoms, 8×8×8 k-mesh): 1 s (bands at 31 k-points) and 1 s (bands at 4 k-points) on 4 vCPUs (Intel Xeon)."]}}